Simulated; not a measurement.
{"formula": "YNbPt2Sn2", "space_group": "Pmn2_1", "property": "Mössbauer parameters", "of": {"nucleus": "119Sn"}, "method": {"name": "r²SCAN", "program": "dft", "known_error": "In our tests its isomer shifts missed 27 measured ones by 0.12 mm/s on average, and its splittings were typically a quarter off, and too large for tin(II)."}, "notes": ["The parameters are for atoms at rest. Velocities are for the γ ray of 23.87 keV. The splitting has the sign of eQVzz, for the excited level's tabulated quadrupole moment Q of −132 mb (Stone, IAEA, INDC(NDS)-0833, 2021). A site's number counts its element's sites in the structure's order.", "The isomer shift is against CaSnO₃ or SnO₂, from the density at the nucleus by a straight line that is fitted to the measured shifts of 27 sites. How well it ranks similar crystals hasn't been tested.", "Spin–orbit coupling is left out, which can move the gradients at and beside Pt and Sn. In our tests it moved some heavy elements' by next to nothing, and Bi's in Bi₂Se₃ by over half.", "The remaining notes are on the crystal's structure and ground state.", "In an intermetallic compound, boride, carbide or silicide of a transition metal, the gap in r²SCAN can be too wide as well as too narrow."], "structure": {"cell": {"a": 4.521, "b": 9.077, "c": 6.426}, "sites": [["Y", "2a", 0, 0.1232, 0], ["Nb", "2a", 0, 0.6225, 0.0083], ["Pt", "2a", 0, 0.3892, 0.2689], ["Pt", "2a", 0, 0.8545, 0.2358], ["Sn", "2a", 0, 0.1292, 0.4931], ["Sn", "2a", 0, 0.6243, 0.5191]], "relaxed_in": "r²SCAN", "starting_structure": "a calculated one from the Open Quantum Materials Database"}, "values": {"sites": {"Sn1": {"isomer_shift_mm_per_s": 1.6, "quadrupole_splitting_mm_per_s": -0.22, "Vzz_1e21_V_per_m2": 2.47, "asymmetry": 0.67, "Vzz_axis": "along b"}, "Sn2": {"isomer_shift_mm_per_s": 1.51, "quadrupole_splitting_mm_per_s": 0.21, "Vzz_1e21_V_per_m2": -2.32, "asymmetry": 0.63, "Vzz_axis": "at 49° to its shortest bond (to Pt)"}}, "mean_isomer_shift_mm_per_s": 1.56}, "ground_state": {"method": "r²SCAN", "program": "dft", "energy_above_hull_meV_per_atom": 0, "magnetic_order": "none"}, "notes_on_the_results": {"notes": ["By Löwdin's projections, Sn1's valence shell holds 1.38 s and 3.07 p electrons, of which the p orbital along the axis of Vzz holds 1.02 electrons, and the two across it 1.03 each on average; Sn2's valence shell holds 1.37 s and 3.03 p electrons, of which the p orbital along the axis of Vzz holds 1.02 electrons, and the two across it 1.01 each on average. These counts move charge from anions to cations, so they compare only between sites with like neighbours, and to about 0.03 electron. In our tests an imbalance of under 0.2 electron followed the gradient poorly. In a few test crystals an s electron was worth about +3.6 mm/s of shift, and a p electron −0.4."]}, "run_times": {"this_property": ["r²SCAN single point with electric field gradients (12 atoms, 140 k-points): 32 s on 4 vCPUs (AMD EPYC).", "r²SCAN single point (12 atoms, 140 k-points): 41 s on 4 vCPUs (AMD EPYC).", "Together these used 4.9 vCPU-minutes."]}}